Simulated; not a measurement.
{"formula": "V5P3", "space_group": "P6_3/mcm", "property": "Bader charges", "method": {"name": "r²SCAN, with Bader's analysis of the density", "program": "our DFT code", "known_error": "In our tests on over 100 crystals, our DFT code's and VASP's mean charges of an element differed by 0.01 e in the median, and by about 0.3 e at most, in perchlorates, where our DFT code's match a calculation with all the electrons."}, "notes": ["A Bader charge is not an oxidation state: in a salt it's usually smaller, and in an alloy it also counts how the atoms share the space.", "Our own script averages the atoms' charges, and gives any maximum of the density on a bond between two like atoms of a non-metal or metalloid to those atoms.", "Electrons between the atoms, as in an electride, count as an atom's unless the density has a maximum there."], "caution": "The crystal's structure or ground state is in some doubt; see the notes after the results.", "structure": {"cell": {"a": 6.923, "c": 4.787}, "sites": [["V", "4d", "1/3", "2/3", 0], ["V", "6g", 0.2551, 0, 0.25], ["P", "6g", 0.6139, 0, 0.25]], "relaxed_in": "r²SCAN", "starting_structure": "a calculated one from the Materials Project"}, "values": {"mean_charges_e": {"V": 0.97, "P": -1.61}, "mean_basin_volumes_Å3": {"V": 10.0, "P": 16.5}}, "ground_state": {"method": "r²SCAN", "program": "our DFT code", "energy_above_hull_meV_per_atom": 63, "magnetic_order": "ferrimagnetic", "kind_of_order_is_decided_in_this_method": false}, "notes_on_the_results": {"notes": ["The remaining notes are on the crystal's structure and ground state.", "The magnetic order is undecided, since the lowest states are too close to rank with confidence. DFT often gives a metal weak moments that the real one lacks, so this one's may not be real."]}, "run_times": {"this_property": ["Our DFT code, r²SCAN single point with Bader charges (16 atoms, 704 k-points, spin-polarised): 70 s on 16 vCPUs (AMD EPYC)."]}}